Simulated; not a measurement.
{"series": "Al(N(CH3)2)(CH3)2*, on the clean faces of conductors", "what_changes": "the face", "about": "These values are gathered from the members' own records, and the series may have further members that aren't given here. A pair of members is compared in the methods that have both. The methods disagree on it if two put it in opposite orders, each by more than any stated margin, and it's otherwise too close to tell if one is within that margin. Signs are counted likewise. A percentage is null where the mean size is within the margin. Agreement between methods doesn't show that they're right.", "quantities": [{"quantity": "the energy of Al(N(CH3)2)(CH3)2(g) → Al(N(CH3)2)(CH3)2*, in eV", "methods_and_checks": ["Plane-wave PAW DFT. rev-vdW-DF2 made the structures and vibrations, from starts that learned potentials proposed, and r²SCAN+rVV10, optB88-vdW and RPBE are single points on those structures. optB88-vdW is close kin to rev-vdW-DF2, so their agreement shows little, and RPBE has no dispersion, so it binds large fragments too weakly. A star marks what is adsorbed. Each fragment is alone in its cell on a clean face, where a film that grows is crowded and rough. Energies are electronic, with no zero-point energy unless they say so. Against 9 binding energies of H, O and small molecules on Ru, Rh and Ir, derived from measurements, the mean absolute error was 0.33 eV (29% of the mean size) in rev-vdW-DF2, 0.49 (43%) in r²SCAN+rVV10, 0.33 (29%) in optB88-vdW and 0.29 (25%) in RPBE. In rev-vdW-DF2, all of them were too strong. RPBE's error is mostly that of NH₃ and two alkanes, which it binds too weakly or not at all. In rev-vdW-DF2, 7 differences between them of over 0.2 eV (0.61 on average) were 25% off, and 100% had the right sign. So rev-vdW-DF2 missed our pass mark (0.2 eV and 25%, with differences under 50% off and 85% right in sign). Trends between faces are barely tested. No measured case had a halogen, a precursor or a large ligand, or was on Mo or a compound. In all 26 whole reactions that were checked against tabulated enthalpies (of metal halides, carbonyls and RuO₄), all four methods put the way from the gaseous precursor to the film too far uphill, by a mean 1.6 to 1.9 eV a molecule (47% to 57% of the mean size). Their spread doesn't show this error, and how it's shared among the steps is unknown."], "members": [{"member": "Al₃Sc(111)", "rev-vdW-DF2": -1.65, "r²SCAN+rVV10": -1.77, "optB88-vdW": -1.71, "RPBE": -0.4}, {"member": "Al₃Ta(110)", "note": "In DFT 1 of its 3 starts didn't stay whole, and the lowest of those became Al(N(CH3)2)(CH3)* + CH3*, so this minimum may be a high and short-lived one, whose energy is no guide to how strongly the face binds it.", "rev-vdW-DF2": -1.96, "r²SCAN+rVV10": -2.19, "optB88-vdW": -1.95, "RPBE": -0.69}, {"member": "Al₃Ti(110)", "note": "In DFT 1 of its 4 starts didn't stay whole, and the lowest of those became Al(N(CH3)2)(CH3)* + CH3*, so this minimum may be a high and short-lived one, whose energy is no guide to how strongly the face binds it.", "rev-vdW-DF2": -1.69, "r²SCAN+rVV10": -1.9, "optB88-vdW": -1.68, "RPBE": -0.46}, {"member": "D0₂₃-ZrAl₃(110)", "note": "In DFT 2 of its 5 starts didn't stay whole, and the lowest of those became Al(N(CH3)2)(CH3)* + CH3*, so this minimum may be a high and short-lived one, whose energy is no guide to how strongly the face binds it.", "rev-vdW-DF2": -1.98, "r²SCAN+rVV10": -2.22, "optB88-vdW": -1.97, "RPBE": -0.79}, {"member": "Mo(110)", "note": "In DFT 1 of its 5 starts didn't stay whole, and the lowest of those became Al(N(CH3)2)(CH3)* + CH3*, so this minimum may be a high and short-lived one, whose energy is no guide to how strongly the face binds it.", "rev-vdW-DF2": -2.44, "r²SCAN+rVV10": -2.76, "optB88-vdW": -2.42, "RPBE": -0.86}, {"member": "Mo(111)", "rev-vdW-DF2": -3.56, "r²SCAN+rVV10": -4.09, "optB88-vdW": -3.44, "RPBE": -2.01}, {"member": "Mo(321)", "note": "In DFT 2 of its 5 starts didn't stay whole, and the lowest of those became Al(N(CH3)2)(CH3)* + CH3*, so this minimum may be a high and short-lived one, whose energy is no guide to how strongly the face binds it.", "rev-vdW-DF2": -3.02, "r²SCAN+rVV10": -3.43, "optB88-vdW": -2.97, "RPBE": -1.5}, {"member": "γ-TiAl(110)", "note": "In DFT 2 of its 3 starts didn't stay whole, and the lowest of those became Al(N(CH3)2)(CH3)* + CH3*, so this minimum may be a high and short-lived one, whose energy is no guide to how strongly the face binds it.", "rev-vdW-DF2": -1.75, "r²SCAN+rVV10": -1.99, "optB88-vdW": -1.76, "RPBE": -0.59}], "agreement": {"margin": 0.05, "all methods but RPBE": {"on_each_member's_sign": {"agree": 8, "disagree": 0}, "on_each_pair's_order": {"agree": 25, "disagree": 0, "too_close_to_tell": 3}}, "all methods": {"on_each_member's_sign": {"agree": 8, "disagree": 0}, "on_each_pair's_order": {"agree": 25, "disagree": 0, "too_close_to_tell": 3}}, "r²SCAN+rVV10 against rev-vdW-DF2": {"on_each_member's_sign": {"agree": 8, "disagree": 0}, "on_each_pair's_order": {"agree": 26, "disagree": 0, "too_close_to_tell": 2}, "mean_difference": -0.287, "mean_absolute_difference_as_percent_of_the_mean_size": 12.7, "mean_absolute_difference_in_changes_between_members_as_percent_of_their_mean_size": 18.7}, "optB88-vdW against rev-vdW-DF2": {"on_each_member's_sign": {"agree": 8, "disagree": 0}, "on_each_pair's_order": {"agree": 25, "disagree": 0, "too_close_to_tell": 3}, "mean_difference": 0.0187, "mean_absolute_difference_as_percent_of_the_mean_size": 1.6, "mean_absolute_difference_in_changes_between_members_as_percent_of_their_mean_size": 7.2}, "RPBE against rev-vdW-DF2": {"on_each_member's_sign": {"agree": 8, "disagree": 0}, "on_each_pair's_order": {"agree": 26, "disagree": 0, "too_close_to_tell": 2}, "mean_difference": 1.34, "mean_absolute_difference_as_percent_of_the_mean_size": 59.6, "mean_absolute_difference_in_changes_between_members_as_percent_of_their_mean_size": 25.5}}}]}